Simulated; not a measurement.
{"material": "amorphous SiO₂/largely crystalline HfO₂ with an oxide layer of 75% Be and 25% Ce", "family": "dipole layers between amorphous silica and largely crystalline hafnia", "design": {"dopant": "Be", "codopant": "Ce", "share": 25}, "added_cations_1e14_per_cm2": {"Be": 5.44, "Ce": 1.81}, "method": "Learned potentials made this structure. NEP89 quenched the two films, and PET-MAD relaxed them, and then, with every mass set to 25 u, melted the middle of the stack at 5000 K, held it at 3200 K for 4.5 ps, cooled it to 1400 K in 9 ps and then to 100 K, and relaxed it. r²SCAN at 500 eV (PAW, Γ point, dipole correction) then relaxed it for up to 12 steps, towards 0.12 eV/Å. Atoms tagged 0 stayed where the potentials put them, and those tagged 2 moved as one body. The undoped stacks' and crystalline oxides' values were calculated beforehand in the DFT code, with the same PAW files. A threshold shift is the vacuum step of a blank, which is the same stack with a layer of HfO₂, less this stack's.", "check_against_measurements": "This method missed its check: for six elements, differences between mean shifts were 0.32 V off, where 0.25 was allowed and predicting no change gives 0.44. That supports a large change's direction, and not its size. The other quantities are unchecked. No measured shift was compared for Be. No measured shift was compared for Ce.", "limits": "There is no silicon channel, gate metal or fixed charge, and the layer was put at the interface by hand. The potentials have no explicit long-range electrostatics. PET-MAD's energies favour large dipoles more than r²SCAN's do, so it probably exaggerates differences between layers. The slab's free faces can set its gap. The melt's height is fixed by an assumed volume for each oxide, which the added thickness mostly repeats.", "note": "This is one small glass. Its step scatters from glass to glass by 0.6 to 1.2 V, depending on the layer, so only the mean of many is a prediction. A state's shares are as the DFT code divides it among the atoms, and another division would give other shares.", "zero_of_the_shifts": "The blank only adds HfO₂ to HfO₂, which should shift nothing, yet its vacuum step lies 0.26 ± 0.05 V from that of the stack with no layer, for an unknown cause. So the zero of these shifts is unsure by about that much, and those from the blank were mostly more negative than the measured ones. This layer's mean shift is negative from the blank and positive from the stack with no layer, so the calculation doesn't show which way it moves a threshold.", "threshold_shift_of_all_cells_V": {"mean": -0.1, "standard_error": 0.067, "cells": 124, "mean_from_the_stack_with_no_layer": 0.153}, "r2SCAN": {"vacuum_step_hafnia_less_silica_eV": -1.267, "slab_gap_eV": 1.663, "highest_filled_state_shares": {"Si": 0.0, "O": 0.94, "Hf": 0.05, "Be": 0.01, "Ce": 0.01}, "lowest_empty_state_shares": {"Si": 0.0, "O": 0.05, "Hf": 0.0, "Be": 0.0, "Ce": 0.94}, "threshold_shift_V": -0.599, "largest_force_left_eV_per_angstrom": 0.274, "dopants": {"Be": {"effective_coordination_number": 3.3, "oxygen_bond_angstrom": 1.597, "share_of_its_oxygens_on_Si": 0.53, "share_of_its_oxygens_on_Hf": 0.63}, "Ce": {"effective_coordination_number": 5.5, "oxygen_bond_angstrom": 2.253, "share_of_its_oxygens_on_Si": 0.31, "share_of_its_oxygens_on_Hf": 0.85}}, "Si_O_Si_bridges": 40, "oxygens_on_one_Si": 16, "O_O_bonds": 0}, "structure_from_the_learned_potentials": {"cell_angstrom": [10.5, 10.5, 28.0], "elements": "Si O O O O Si O Si O O O O O O O O Si O O O O Si Si O Si Si Si Si O O O O O O O O O Si O O O Si Si O O O Si O Si Si Si Si O O Si O O O O O O O Si Si O O Si Si O Si O O O O O O O Hf O O O O O O Hf Hf Hf Hf Hf Hf Hf O O Hf Hf Hf Hf Hf Hf Hf Hf Hf Hf O O O O O Hf O O O Hf O O Hf O O O O O O O O O O O O O Hf O O Hf O O O O O Hf O O O O O O O Be Ce Be Be O O Be O O O O O O Be Ce Be", "tags": "000001100110010111111111100010001000000110111110011101001001010011111110221112121112121112222121111112212212211121221112221222122211222211122112111111111111111111", "positions_angstrom": [[9.438, 1.567, 7.176], [3.667, 6.087, 7.335], [10.252, 8.343, 5.555], [7.912, 2.169, 7.329], [0.241, 3.894, 8.457], [3.085, 4.609, 11.653], [0.9, 0.053, 16.806], [0.986, 3.529, 7.084], [6.335, 0.138, 7.09], [5.452, 6.544, 9.259], [5.392, 10.054, 9.953], [3.45, 8.221, 8.858], [4.907, 9.695, 5.198], [1.123, 2.417, 10.403], [9.073, 8.654, 8.055], [3.739, 0.805, 13.472], [4.32, 2.189, 12.765], [7.392, 0.954, 11.002], [1.916, 4.792, 10.516], [6.891, 7.926, 14.563], [4.52, 4.708, 10.886], [7.537, 0.022, 12.314], [9.06, 4.748, 14.183], [6.256, 3.916, 16.052], [0.652, 3.914, 10.029], [6.342, 1.71, 7.445], [2.511, 9.424, 8.268], [1.383, 8.343, 5.759], [0.848, 7.15, 14.821], [2.467, 2.821, 7.206], [5.47, 8.047, 7.139], [5.261, 2.635, 6.629], [8.718, 6.098, 13.346], [9.355, 0.16, 6.395], [1.267, 4.969, 6.409], [10.402, 2.577, 6.32], [9.43, 6.233, 8.795], [3.481, 10.419, 5.61], [10.253, 1.352, 8.57], [1.861, 10.453, 9.328], [6.038, 6.566, 11.858], [2.72, 5.62, 6.089], [5.372, 7.961, 15.233], [9.77, 4.506, 10.734], [5.962, 1.968, 8.984], [5.229, 8.761, 16.684], [3.419, 9.652, 13.296], [7.583, 8.795, 5.81], [6.082, 9.27, 6.275], [5.905, 1.028, 10.28], [5.775, 5.647, 10.554], [9.366, 7.747, 9.328], [2.229, 6.995, 5.325], [0.033, 0.315, 11.142], [9.071, 9.065, 6.466], [2.196, 9.582, 5.04], [0.606, 8.518, 12.669], [1.453, 8.596, 7.365], [3.56, 4.339, 5.422], [6.329, 9.375, 12.269], [3.37, 10.364, 7.25], [10.497, 8.478, 10.16], [4.518, 7.212, 8.148], [3.714, 2.834, 6.109], [8.714, 9.314, 12.083], [8.399, 7.122, 10.638], [10.322, 9.281, 11.579], [8.674, 5.511, 10.09], [3.63, 9.183, 11.812], [0.7, 0.97, 9.826], [4.933, 1.737, 11.354], [3.457, 1.497, 5.179], [0.294, 9.725, 20.934], [3.799, 1.951, 21.142], [2.803, 5.701, 12.805], [10.48, 3.169, 16.877], [8.007, 1.972, 16.171], [7.297, 0.479, 22.522], [2.105, 9.623, 14.279], [7.293, 9.725, 20.935], [0.158, 4.246, 14.194], [5.809, 8.128, 19.334], [5.277, 0.807, 16.021], [5.545, 6.886, 22.953], [7.195, 6.392, 19.024], [3.797, 0.478, 22.521], [7.47, 7.589, 12.651], [7.855, 9.857, 18.804], [9.499, 0.362, 16.164], [2.046, 8.316, 21.418], [9.046, 3.07, 21.438], [9.044, 4.444, 22.907], [2.047, 1.629, 22.958], [1.758, 5.536, 14.462], [5.546, 8.316, 21.418], [8.592, 3.742, 17.196], [1.982, 3.345, 17.556], [5.948, 2.243, 17.307], [4.588, 5.207, 16.849], [3.958, 8.415, 18.5], [1.17, 10.456, 18.762], [7.295, 5.736, 22.532], [3.795, 5.736, 22.532], [6.203, 0.374, 18.282], [9.045, 6.885, 22.953], [5.544, 9.69, 22.885], [8.838, 5.183, 15.744], [2.043, 4.444, 22.907], [5.547, 3.068, 21.439], [1.918, 8.41, 19.322], [1.763, 1.861, 18.943], [9.544, 0.323, 18.476], [0.295, 5.735, 22.531], [3.054, 3.165, 12.41], [3.794, 4.476, 20.953], [0.296, 0.479, 22.521], [9.875, 9.272, 14.983], [0.02, 7.341, 17.386], [3.623, 6.744, 17.716], [0.295, 4.477, 20.951], [5.545, 4.444, 22.906], [7.296, 4.478, 20.952], [1.518, 4.951, 18.601], [0.296, 1.954, 21.142], [9.048, 9.688, 22.886], [2.044, 6.885, 22.951], [4.473, 8.913, 14.292], [3.796, 7.199, 21.136], [0.295, 7.199, 21.134], [9.046, 8.315, 21.418], [7.828, 9.682, 16.753], [8.824, 8.109, 19.377], [2.048, 3.068, 21.438], [9.047, 1.628, 22.96], [7.295, 7.199, 21.135], [7.298, 1.954, 21.143], [5.762, 5.249, 18.498], [9.016, 5.284, 18.713], [0.247, 6.346, 18.984], [5.549, 1.628, 22.96], [2.047, 9.691, 22.886], [4.103, 3.128, 17.563], [3.131, 10.179, 17.905], [3.791, 9.724, 20.933], [7.194, 4.872, 10.175], [2.676, 4.816, 16.057], [0.447, 2.731, 15.266], [8.995, 7.517, 15.937], [8.438, 1.985, 14.389], [0.764, 8.656, 14.202], [5.332, 2.952, 13.717], [7.394, 2.926, 18.526], [6.083, 10.124, 16.786], [7.746, 0.789, 13.669], [9.982, 1.677, 14.697], [8.005, 3.518, 13.941], [7.422, 7.031, 17.221], [4.89, 6.439, 15.293], [1.966, 2.33, 15.658], [6.445, 3.511, 14.531], [3.054, 0.508, 15.879], [5.03, 9.367, 11.247]]}, "structure_after_r2SCAN": {"cell_angstrom": [10.5, 10.5, 28.0], "elements": "Si O O O O Si O Si O O O O O O O O Si O O O O Si Si O Si Si Si Si O O O O O O O O O Si O O O Si Si O O O Si O Si Si Si Si O O Si O O O O O O O Si Si O O Si Si O Si O O O O O O O Hf O O O O O O Hf Hf Hf Hf Hf Hf Hf O O Hf Hf Hf Hf Hf Hf Hf Hf Hf Hf O O O O O Hf O O O Hf O O Hf O O O O O O O O O O O O O Hf O O Hf O O O O O Hf O O O O O O O Be Ce Be Be O O Be O O O O O O Be Ce Be", "tags": "000001100110010111111111100010001000000110111110011101001001010011111110221112121112121112222121111112212212211121221112221222122211222211122112111111111111111111", "positions_angstrom": [[9.438, 1.567, 7.176], [3.667, 6.087, 7.335], [10.252, 8.343, 5.555], [7.912, 2.169, 7.329], [0.241, 3.894, 8.457], [3.127, 4.495, 11.66], [1.07, 0.311, 16.822], [0.986, 3.529, 7.084], [6.335, 0.138, 7.09], [5.456, 6.551, 9.262], [5.279, 10.132, 10.001], [3.45, 8.221, 8.858], [4.907, 9.695, 5.198], [1.107, 2.399, 10.411], [9.073, 8.654, 8.055], [3.965, 0.776, 13.552], [4.506, 2.179, 12.841], [7.563, 0.725, 10.78], [1.926, 4.741, 10.565], [7.095, 7.905, 14.627], [4.534, 4.681, 10.859], [7.65, -0.028, 12.213], [9.067, 4.829, 14.274], [6.386, 3.893, 16.212], [0.65, 3.9, 10.037], [6.342, 1.71, 7.445], [2.511, 9.424, 8.268], [1.383, 8.343, 5.759], [0.924, 7.186, 14.778], [2.467, 2.821, 7.206], [5.47, 8.047, 7.139], [5.261, 2.635, 6.629], [8.781, 6.1, 13.316], [9.355, 0.16, 6.395], [1.267, 4.969, 6.409], [10.402, 2.577, 6.32], [9.43, 6.233, 8.795], [3.481, 10.419, 5.61], [10.253, 1.352, 8.57], [1.845, 10.43, 9.34], [6.061, 6.519, 11.87], [2.72, 5.62, 6.089], [5.586, 7.948, 15.321], [9.768, 4.506, 10.728], [5.974, 1.971, 8.992], [5.451, 8.792, 16.73], [3.61, 9.627, 13.422], [7.583, 8.795, 5.81], [6.082, 9.27, 6.275], [6.009, 1.016, 10.279], [5.78, 5.634, 10.546], [9.374, 7.746, 9.333], [2.229, 6.995, 5.325], [-0.05, 0.305, 11.096], [9.071, 9.065, 6.466], [2.196, 9.582, 5.04], [0.815, 8.7, 12.705], [1.453, 8.596, 7.365], [3.56, 4.339, 5.422], [6.412, 9.353, 12.225], [3.37, 10.364, 7.25], [10.514, 8.407, 10.215], [4.518, 7.212, 8.148], [3.714, 2.834, 6.109], [8.811, 9.228, 12.174], [8.379, 7.118, 10.63], [10.399, 9.273, 11.607], [8.672, 5.507, 10.079], [3.69, 9.169, 11.922], [0.686, 0.96, 9.822], [5.369, 1.785, 11.549], [3.457, 1.497, 5.179], [0.61, 9.856, 21.076], [4.114, 2.083, 21.284], [2.867, 5.514, 12.883], [10.472, 3.262, 16.928], [8.066, 2.013, 16.369], [7.613, 0.61, 22.665], [2.328, 9.628, 14.446], [7.609, 9.856, 21.078], [0.161, 4.331, 14.324], [6.102, 8.247, 19.474], [5.362, 0.877, 16.093], [5.861, 7.017, 23.096], [7.533, 6.445, 19.254], [4.112, 0.609, 22.664], [7.489, 7.55, 12.657], [7.93, 9.514, 18.653], [9.587, 0.514, 16.268], [2.361, 8.448, 21.561], [9.362, 3.201, 21.58], [9.36, 4.575, 23.05], [2.362, 1.76, 23.1], [1.831, 5.534, 14.546], [5.862, 8.447, 21.56], [8.526, 3.828, 17.27], [1.98, 3.45, 17.613], [6.024, 2.214, 17.484], [4.706, 5.259, 17.003], [4.225, 8.565, 18.596], [1.337, 10.488, 18.776], [7.61, 5.867, 22.675], [4.111, 5.867, 22.674], [6.374, 0.298, 18.319], [9.36, 7.016, 23.096], [5.86, 9.821, 23.027], [8.788, 5.339, 15.806], [2.359, 4.575, 23.049], [5.862, 3.199, 21.581], [2.201, 8.537, 19.437], [1.865, 1.911, 18.952], [9.692, 0.044, 18.444], [0.611, 5.866, 22.674], [3.196, 3.002, 12.306], [4.109, 4.607, 21.095], [0.612, 0.61, 22.664], [10.106, 9.396, 15.082], [0.27, 7.472, 17.413], [3.894, 6.834, 17.941], [0.61, 4.608, 21.094], [5.861, 4.575, 23.049], [7.612, 4.609, 21.094], [1.61, 5.051, 18.663], [0.612, 2.085, 21.285], [9.364, 9.82, 23.028], [2.36, 7.016, 23.094], [4.682, 8.782, 14.293], [4.111, 7.331, 21.279], [0.61, 7.33, 21.277], [9.362, 8.446, 21.561], [7.924, 9.847, 16.59], [9.251, 8.029, 19.592], [2.363, 3.199, 21.58], [9.362, 1.759, 23.102], [7.611, 7.33, 21.278], [7.613, 2.085, 21.286], [6.173, 5.427, 18.41], [9.216, 5.376, 18.73], [0.416, 6.549, 19.07], [5.864, 1.76, 23.103], [2.362, 9.822, 23.029], [4.17, 3.196, 17.638], [3.282, 10.234, 17.882], [4.106, 9.855, 21.076], [7.195, 4.863, 10.143], [2.761, 4.989, 16.182], [0.445, 2.867, 15.318], [9.243, 7.651, 15.946], [8.572, 2.028, 14.197], [0.942, 8.757, 14.252], [5.32, 3.045, 13.895], [7.404, 3.032, 18.687], [6.243, 10.203, 16.751], [7.837, 0.89, 13.48], [10.02, 1.779, 14.718], [8.041, 3.566, 14.046], [7.838, 7.621, 17.657], [5.153, 6.414, 15.461], [2.001, 2.555, 15.634], [6.499, 3.512, 14.691], [3.122, 0.725, 15.914], [5.039, 9.388, 11.282]]}, "run_times": ["melt and quench of 2 cells with the learned potential PET-MAD, 64 runs (162 atoms): 1,854 to 4,591 s each on 4 vCPUs (AMD EPYC, Intel Xeon).", "r²SCAN relaxation, 128 runs (162 atoms): 320 to 6,192 s each on 16 vCPUs (AMD EPYC, Intel Xeon).", "HSE06 single point, 4 runs (162 atoms): 455 to 1,738 s each on 16 vCPUs (AMD EPYC, Intel Xeon)."]}